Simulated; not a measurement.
{"molecule": "B(NMe2)", "what": "The cross section and rate for the ionisation of (dimethylamido)boron by electrons, with its polarisability, in the gas", "formula": "C2H6BN", "ligands": {"NMe2": "dimethylamido"}, "about": "Each species is calculated as one molecule in vacuum, in its lowest form found. Molecules are chosen to fill series, and some have never been made.", "series": ["The ions of M(NMe2), in the gas", "The ions of BX, in the gas", "The ions of BHₙ(NMe2), in the gas", "The ions of BMeₙ(NMe2), in the gas", "The ions of BClₙ(NMe2), in the gas", "The ions of B(NMe2)ₙ, in the gas"], "method": {"structure": "The lowest form found of the neutral, a singlet, from starts that the learned potential OrbMol-v2 proposed. It was relaxed in ωB97X-D3(BJ), in PySCF.", "cross_section": "The binary-encounter-Bethe (BEB) model of Kim and Rudd (Phys. Rev. A 50, 3954), a formula with no fitted constant, on the binding and kinetic energies of Hartree–Fock orbitals from PySCF 2.15.1. Those are in def2-TZVP. The level with the largest share (100%) of the orbital that ωB97X-D3(BJ)'s ion lacks is moved to ωB97M-V's vertical ionisation energy, as is any that lies above that, and the others keep Hartree–Fock's energies, which are often too deep. The rates depend strongly on those levels, so they're rougher than the peak. It's the total over all the ions that a collision gives, but leaves out excitation followed by autoionisation. Orbitals of like energies are listed together.", "on_G₀W₀'s_levels": "The same sum, on ωB97X-D3(BJ)'s orbitals in that basis, with their binding energies from PySCF's G₀W₀ (density-fitted, by analytic continuation), and with no level moved. Each estimates a band of the photoelectron spectrum, without spin–orbit coupling, though beyond about 20 eV a real band often breaks up into satellites. Levels that DFT puts deeper than 40 eV only keep DFT's energies, and are marked so. A level's make-up is Löwdin's, in the free atoms' orbitals.", "dipole_and_polarisability": "ωB97M-V without its VV10 term, in PySCF, with all electrons in x2c-TZVPPall and diffuse functions. The polarisability is the electronic part alone, from the dipole in small static fields."}, "checks_against_measurements": ["On 13 measured peak cross sections of main-group molecules (etchants, CO2 and halides of Si, Ga, Ge and Sn), BEB on Hartree–Fock's levels is off by a mean of 1.54 Å² (20.6%), and it misses the limits that were set beforehand (20% in values, 50% in their differences, and 85% of those with the right sign). Its mean signed error is -9.8%, and its largest is 3.71 Å². Its differences between related molecules are 38% off, and 10 of the 11 that are clearly not zero have the right sign. On those 13, BEB on G₀W₀'s levels is off by 22.7%, and misses the limits too. On 7 more (alcohols, oxides of nitrogen and C2H2), which are too few to judge, the two are off by 12.5% and 20.6%, or 16.1% and 19.5% with a rough value for SiMe4.", "The rates, and the cross sections away from the peak, aren't checked.", "On 240 measured photoelectron bands up to 20 eV, of 50 small closed-shell molecules with no metal (matched in order), G₀W₀ is off by a mean of 0.24 eV (1.6%) and at most 1.0 eV, which passes the limit of 3% that was set beforehand. On 58 measured first bands of closed shells, many with heavy atoms, G₀W₀ is off by a mean of 0.15 eV (1.3%) and at most 0.5 eV, which passes the limit of 3% that was set beforehand. Radicals' aren't checked.", "On 16 measured polarisabilities (of hydrides, halides, three metallocenes and OsO4), ωB97M-V is off by a mean of 0.31 Å³ (3.6%), which passes the limit of 6% that was set beforehand, as do its trends. It had no case like this one, so this counts as unchecked."], "vertical_ionisation_energy_eV": {"ωB97M-V": 8.56, "PBE0-D3(BJ)": 8.27, "r²SCAN-D4": 8.13, "B2GP-PLYP-D3(BJ)": 8.33, "CCSD(T)": 8.53}, "Hartree–Fock_orbitals_[binding_eV,kinetic_eV,electrons]": [[8.9, 24.8, 2, "moved to the ionisation energy"], [11.1, 38.6, 2], [15.0, 33.7, 4], [15.6, 27.8, 2], [17.3, 34.8, 2], [17.7, 26.8, 2], [19.2, 35.4, 2], [24.5, 40.4, 2], [26.8, 37.2, 2], [33.8, 48.7, 2], [207.4, 297.0, 2], [306.8, 435.9, 4], [423.8, 601.7, 2]], "BEB_cross_section_Å²": {"10 eV": 0.326, "12 eV": 0.854, "15 eV": 1.68, "20 eV": 3.51, "30 eV": 6.43, "50 eV": 8.87, "70 eV": 9.38, "100 eV": 9.11, "200 eV": 7.2, "500 eV": 4.21, "1000 eV": 2.55}, "its_peak": {"eV": 74, "Å²": 9.39}, "BEB_rate_coefficient_for_Maxwellian_electrons_m³_per_s": {"kT = 2 eV": {"value": 4.1e-16, "with_the_methods'_highest_and_lowest_ionisation_energies": [4.1e-16, 5.4e-16]}, "kT = 3 eV": {"value": 2.6e-15, "with_the_methods'_highest_and_lowest_ionisation_energies": [2.6e-15, 3.1e-15]}, "kT = 5 eV": {"value": 1.4e-14, "with_the_methods'_highest_and_lowest_ionisation_energies": [1.4e-14, 1.6e-14]}, "kT = 10 eV": {"value": 6.7e-14, "with_the_methods'_highest_and_lowest_ionisation_energies": [6.7e-14, 7.1e-14]}}, "on_G₀W₀'s_levels": {"G₀W₀_levels_[binding_eV,kinetic_eV,electrons,make-up]": [[8.7, 26.4, 2, "56% B 2s, 33% B 2p"], [10.5, 39.2, 2, "59% N 2p"], [14.4, 34.3, 4, "50% C 2p, 31% H 1s"], [15.0, 28.4, 2, "59% C 2p, 37% H 1s"], [16.4, 35.9, 2, "45% C 2p, 31% N 2p"], [16.6, 27.2, 2, "50% C 2p, 23% H 1s"], [17.9, 35.7, 2, "34% C 2p, 34% N 2p"], [22.0, 41.5, 2, "27% H 1s, 26% C 2s"], [24.1, 38.5, 2, "47% C 2s, 30% H 1s"], [29.1, 49.3, 2, "47% N 2s, 21% C 2s"], [186.9, 296.4, 2, "99% B 1s", "DFT's"], [280.9, 435.5, 4, "99% C 1s", "DFT's"], [392.8, 601.3, 2, "100% N 1s", "DFT's"]], "BEB_cross_section_Å²": {"10 eV": 0.281, "12 eV": 0.851, "15 eV": 1.74, "20 eV": 3.83, "30 eV": 7.0, "50 eV": 9.58, "70 eV": 10.1, "100 eV": 9.76, "200 eV": 7.68, "500 eV": 4.48, "1000 eV": 2.71}, "its_peak": {"eV": 72, "Å²": 10.1}, "BEB_rate_coefficient_for_Maxwellian_electrons_m³_per_s": {"kT = 2 eV": 4.1e-16, "kT = 3 eV": 2.7e-15, "kT = 5 eV": 1.5e-14, "kT = 10 eV": 7.3e-14}, "agreement": "Its first level, at 8.67 eV, is 1% above ωB97M-V's vertical ionisation energy. Its peak is 7% above that on Hartree–Fock's levels, and its rate at kT = 3 eV is 3% above theirs."}, "in_ωB97M-V": {"dipole_moment_D": 4.07, "mean_polarisability_Å³": 8.22}, "atoms_in_ωB97X-D3(BJ)_Å": "B 0.000 0.000 0.000; C 0.712 2.170 -0.943; N 0.300 0.781 -1.089; C 0.221 0.260 -2.448; H 0.010 2.832 -1.459; H 0.731 2.437 0.115; H 1.712 2.317 -1.360; H -0.097 -0.784 -2.422; H 1.199 0.317 -2.935; H -0.504 0.833 -3.034", "run_times": ["ωB97X-D3(BJ) relaxations of a neutral species, with its vibrations, and its single points in four functionals and with spin–orbit coupling, and its ions at that structure, its Hartree–Fock orbitals and its dipole in small fields, in PySCF (10 atoms): 313 s on 4 vCPUs (AMD EPYC).", "ωB97X-D3(BJ) single points of a neutral and its cation, with the neutral's Hartree–Fock orbitals and G0W0 levels, in PySCF (10 atoms): 23 s on 4 vCPUs (AMD EPYC)."]}